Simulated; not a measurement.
{"formula": "Ta2RuPt", "space_group": "C2/m", "property": "Mössbauer parameters", "of": {"nucleus": "99Ru"}, "method": {"name": "r²SCAN", "program": "dft", "known_error": "In our tests its isomer shifts missed 11 measured ones by 0.06 mm/s on average, of a range of 1.9."}, "notes": ["The parameters are for atoms at rest. Velocities are for the γ ray of 89.4 keV. The coupling is eQVzz, for the excited level's tabulated quadrupole moment Q of +231 mb (Stone, IAEA, INDC(NDS)-0833, 2021).", "The isomer shift is against Ru metal, from the density at the nucleus by a straight line that is fitted to the measured shifts of 11 sites. Four of those are complex ions, which we calculated in salts of our own choice. We haven't compared this nucleus's calculated couplings with measured ones.", "Spin–orbit coupling is left out, which can move the gradients at and beside Ta and Pt. In our tests it moved some heavy elements' by next to nothing, and Bi's in Bi₂Se₃ by over half."], "structure": {"cell": {"a": 9.311, "b": 5.705, "c": 4.843, "beta": 92.44}, "sites": [["Ta", "8j", 0.1281, 0.248, 0.2972], ["Ru", "4i", 0.1181, 0, 0.7829], ["Pt", "4i", 0.375, 0, 0.1801]], "relaxed_in": "r²SCAN", "starting_structure": "a calculated one from the Alexandria database"}, "values": {"sites": {"Ru": {"isomer_shift_mm_per_s": -0.01, "quadrupole_coupling_mm_per_s": 0.45, "Vzz_1e21_V_per_m2": 5.8, "asymmetry": 0.22, "Vzz_axis": "towards a neighbouring Pt"}}}, "ground_state": {"method": "r²SCAN", "program": "dft", "energy_above_hull_meV_per_atom": 71, "magnetic_order": "none"}, "notes_on_the_results": {"notes": ["By Löwdin's projections, Ru's d orbitals hold 7.34 electrons, and dxy + dx²−y² − (dxz + dyz)/2 − dz² is −0.01, with z along the axis of Vzz. These counts move charge from anions to cations, so they compare only between sites with like neighbours, and to about 0.03 electron. A positive imbalance makes Vzz more positive, but uneven p orbitals, which aren't counted, often outweigh it."]}, "run_times": {"this_property": ["r²SCAN single point with electric field gradients, 2 runs (8 atoms): 18 s (1,584 k-points) and 47 s (3,240 k-points) on 16 vCPUs (Intel Xeon).", "r²SCAN single point (8 atoms, 672 k-points): 8 s on 16 vCPUs (AMD EPYC).", "Together these used 19 vCPU-minutes."]}}